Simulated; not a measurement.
{"formula": "Ba3Ti3O6(BO3)2", "space_group": "P-62m", "property": "electric field gradients and quadrupole couplings", "method": {"name": "r²SCAN", "program": "dft", "known_error": "In our tests on 74 crystals, 83 quadrupole couplings of various elements lay typically 10% from the measured ones, and within 25% four times in five, though small ones can be far off."}, "notes": ["The gradients are for atoms at rest. Vzz is the tensor's principal value of largest size. A coupling is the size of eQVzz/h, for the isotope's tabulated quadrupole moment Q (Stone, IAEA, INDC(NDS)-0833, 2021). A site's number counts its element's sites in the structure's order.", "The remaining notes are on the crystal's structure and ground state.", "The gap in r²SCAN is typically 20 to 30% too narrow, by our tests."], "caution": "Some of these results are doubtful; see the notes after them.", "structure": {"cell": {"a": 8.8, "c": 3.814}, "sites": [["Ba", "3f", 0.4041, 0, 0], ["Ti", "3g", 0.7657, 0, 0.5], ["B", "2d", "1/3", "2/3", 0.5], ["O", "3f", 0.7363, 0, 0], ["O", "3g", 0.1855, 0, 0.5], ["O", "6k", 0.1858, 0.6813, 0.5]], "relaxed_in": "r²SCAN", "starting_structure": "a measured one from the Crystallography Open Database"}, "values": {"sites": {"Ba": {"Vzz_1e21_V_per_m2": 12.5, "asymmetry": 0.91, "isotope": "137Ba", "quadrupole_coupling_size_MHz": 71.4, "highest_NQR_line_MHz": 40.4}, "Ti": {"Vzz_1e21_V_per_m2": -4.97, "asymmetry": 0.24, "isotope": "49Ti", "quadrupole_coupling_size_MHz": 29.7, "highest_NQR_line_MHz": 6.33}, "B": {"Vzz_1e21_V_per_m2": 2.37, "asymmetry": 0.0, "Vzz_axis": "along c", "isotope": "11B", "quadrupole_coupling_size_MHz": 2.33, "highest_NQR_line_MHz": 1.16}, "O1": {"Vzz_1e21_V_per_m2": 1.96, "asymmetry": 1.0, "isotope": "17O", "quadrupole_coupling_size_MHz": 1.21, "highest_NQR_line_MHz": 0.322}, "O2": {"Vzz_1e21_V_per_m2": 2.33, "asymmetry": 0.78, "isotope": "17O", "quadrupole_coupling_size_MHz": 1.44, "highest_NQR_line_MHz": 0.395}, "O3": {"Vzz_1e21_V_per_m2": 5.73, "asymmetry": 0.95, "isotope": "17O", "quadrupole_coupling_size_MHz": 3.55, "highest_NQR_line_MHz": 0.945}}}, "ground_state": {"method": "r²SCAN", "program": "dft", "energy_above_hull_meV_per_atom": 14, "magnetic_order": "none"}, "notes_on_the_results": {"notes": ["By Löwdin's projections, B's p orbital along the axis of Vzz holds 0.60 electrons, and the two across it 0.66 each on average. These counts move charge from anions to cations, so they compare only between sites with like neighbours, and to about 0.03 electron. In our tests an imbalance of under 0.2 electron followed the gradient poorly.", "Where the asymmetry is near 1, Vzz's sign and axis say little."]}, "run_times": {"this_property": ["r²SCAN single point with electric field gradients (20 atoms, 250 k-points): 21 s on 4 vCPUs (AMD EPYC).", "r²SCAN single point (20 atoms, 250 k-points): 36 s on 4 vCPUs (AMD EPYC).", "Together these used 3.8 vCPU-minutes."]}}